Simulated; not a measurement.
{"formula": "KNa2Sn2Cl7", "space_group": "Imm2", "property": "spin–orbit splittings at the band edges", "method": {"name": "r²SCAN with spin–orbit coupling", "program": "dft", "known_error": "In our tests on 11 semiconductors with no atom heavier than tellurium, r²SCAN's split-off energies were typically 5% under the measured ones (in Carrier and Wei, arXiv:cond-mat/0403409), while its gaps are usually too narrow, and its spin splittings have had only one test against measurement (Sakano et al., arXiv:1205.3005)."}, "notes": ["The bands, and so the gap, were made self-consistent with spin–orbit coupling, with no atom moved.", "Coordinates of k are in the reciprocal axes of the conventional cell.", "The remaining notes are on the crystal's structure and ground state.", "The gap of a halide in r²SCAN+rVV10 is typically 25 to 35% too narrow, by our tests.", "With spin–orbit coupling a gap in r²SCAN+rVV10 is usually too narrow, so it needn't be nearer the real one than the gap without."], "structure": {"cell": {"a": 5.569, "b": 22.147, "c": 5.706}, "sites": [["K", "2a", 0, 0, 0], ["Na", "4d", 0, 0.2511, 0.3326], ["Sn", "4d", 0, 0.3765, 0.8496], ["Cl", "2b", 0, 0.5, 0.8027], ["Cl", "4d", 0, 0.1219, 0.3254], ["Cl", "4d", 0, 0.2491, 0.8288], ["Cl", "4d", 0, 0.3777, 0.399]], "relaxed_in": "r²SCAN+rVV10", "starting_structure": "a calculated one from the Alexandria database"}, "values": {"r²SCAN_gap_without_the_coupling_eV": 2.14, "r²SCAN_gap_with_the_coupling_eV": 1.98, "valence_top_at": "near k = (0.49, 0.47, 0.5)", "conduction_bottom_at": "near k = (0.47, 0.5, 0.5)", "valence_spin_splitting_meV": 11, "valence_spin_splitting_coefficient_α_eV_Å": 0.44, "conduction_spin_splitting_meV": 130, "conduction_spin_splitting_coefficient_α_eV_Å": 1.6}, "ground_state": {"method": "r²SCAN+rVV10", "program": "dft", "energy_above_hull_meV_per_atom": 70, "magnetic_order": "none"}, "notes_on_the_results": {"notes": ["Without the coupling, neither edge is a threefold level that lies clear of the other bands, so no split-off energy is given.", "Spins at the valence edge: the band's two branches lie 11 meV apart. The edge lies 0.135 Å⁻¹ from the zone-boundary point k = (0.5, 0, 0.5), where time reversal makes them meet, and 3.1 meV higher than the band there. Near that point they part by 2αk, with a linear coefficient α of 0.44 eV Å along [1 0 0] and next to nothing across it. The edge was found in a direction in which α is under 0.05 eV Å. The spins keep mostly to one axis, along [0 1 0]. Their component along it makes up 100% of their squared length, with each direction of k weighted by its splitting squared. Rashba's pattern makes up 50% of the spins' squared length, with the same weights.", "Spins at the conduction edge: the band's two branches lie 132 meV apart. The edge lies 0.144 Å⁻¹ from the zone-boundary point k = (0.5, 0, 0.5), where time reversal makes them meet, and 53 meV lower than the band there. Near that point they part by 2αk, with a linear coefficient α of 1.61 eV Å roughly along [1 0 0], 0.54 along [0 1 0], and next to nothing at right angles to both. The edge's offset is partly in a direction with less splitting, and parts the levels only as 0.056 Å⁻¹ would at the largest α. The spins mix Rashba's pattern with Dresselhaus's. Their component along any one axis makes up at most 88% of their squared length, with each direction of k weighted by its splitting squared. Rashba's pattern makes up 54% of the spins' squared length, with the same weights."]}, "run_times": {"this_property": ["r²SCAN single point, 2 runs (12 atoms): 13 s (25 k-points) and 34 s (147 k-points) on 4 vCPUs (Intel Xeon).", "r²SCAN single point with band energies (12 atoms, 25 k-points, bands at 53 k-points): 5 s on 16 vCPUs (AMD EPYC).", "r²SCAN single point with band energies, 2 runs (12 atoms, 25 k-points): 16 s (bands at 9 k-points) and 17 s (bands at 11 k-points) on 4 vCPUs (Intel Xeon).", "r²SCAN+SOC single point with band energies (12 atoms, 25 k-points, with a search for the band edges over many further k-points): 63 s on 16 vCPUs (Intel Xeon).", "Together these used 23 vCPU-minutes."]}}